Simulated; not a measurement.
{"formula": "W2C", "space_group": "P-31m", "property": "dilute substitutional solute", "of": {"solute": "Te"}, "method": {"name": "r²SCAN supercell, relaxed in a fixed cell and corrected for its strain", "program": "dft", "known_error": "In pure non-magnetic metals, plain r²SCAN missed 22 measured heats of solution by 0.13 eV on average and up to 0.5, 32 changes of volume by 0.6 Å³ and up to 3.8, with transition metals' the worst, and 18 bindings with a vacancy by 0.07 eV and up to 0.2, and all three heats at saturation were 0.3 to 0.7 eV too high; no compound was checked."}, "notes": ["One atom of Te took the place of one of W or C in a supercell of 72 atoms that repeats every 9.5 Å, and the atoms were relaxed in the fixed cell. Each of three unlike sites was calculated.", "An element's sites are numbered in the order in which the structure lists them.", "The values leave out spin–orbit coupling."], "caution": "Some of these results are doubtful; see the notes after them.", "values": {"replaces": "W", "heat_of_solution_from_its_element_eV": 5.23, "chemical_potential_of_the_replaced_atom_for_that_heat_from_its_element_eV": 0.0, "heat_of_solution_at_saturation_eV": 5.41, "change_of_volume_Å3_per_solute_atom": 9.3}, "structure": {"cell": {"a": 5.226, "c": 4.744}, "sites": [["W", "6k", 0.3321, 0, 0.2476], ["C", "1a", 0, 0, 0], ["C", "2d", "1/3", "2/3", 0.5]], "relaxed_in": "r²SCAN", "starting_structure": "a calculated one from the Open Quantum Materials Database"}, "ground_state": {"method": "r²SCAN", "program": "dft", "energy_above_hull_meV_per_atom": 127, "magnetic_order": "none"}, "notes_on_the_results": {"notes": ["Its heat of solution on W is 5.23 eV, counted from trigonal Te (space group P3_121). By these energies the host lies above a mixture of other phases, and so can't grow in equilibrium. The conditions that those would set stand in for its growth, with a chemical potential, counted from the element at 0 K, of 0.00 eV for W. The heat would be 6.92 eV on C1 and 7.41 eV on C2. At saturation the heat on W is 5.41 eV, with chemical potentials, counted from the elements at 0 K, of −0.18 eV for Te and 0.00 eV for W, in equilibrium with elemental W and solid WTe₂ from the Materials Project. The higher the heat at saturation, the less dissolves. The host lies 127 meV per atom above its competing phases of other formulas, and is taken as level with them for the chemical potentials, which is a convention: setting them by the host and some of those phases could move a heat by many times that much.", "With the Te on W, relaxing moves the nearest atoms: 3 C by 0.17 Å outwards on average. The Te ends 0.50 Å off the site, and as nearest neighbours has 3 C at 2.33 to 2.46 Å and 3 W at 2.68 to 2.75 Å. By the cell's stress and the host's bulk modulus, each atom of Te would swell the crystal by 9.3 Å³, or 75% of a mean atom's volume. For the fixed cell's strain, 0.07 eV has been taken off its energy there. For a large misfit, larger cells changed the heats by up to 0.2 eV in our three tests, and may change them by more. This state has no moments, and no run started with one on the solute.", "On C1 the Te would change the volume by +17.3 Å³, ends 1.81 Å off the site, and has 6 W at 2.50 to 2.73 Å and 1 C at 2.96 Å. On C2 it would change the volume by +22.5 Å³, ends 0.80 Å off the site, and has 6 W at 2.49 to 2.75 Å and 2 C at 2.86 Å.", "No site between the atoms was calculated. Each cell was relaxed again after the Te had been pushed 0.3 Å off its place, so that no symmetry could hold it. That lowered the cell's energy by 2.17 eV for the lone Te on C1 and 1.24 eV for the lone Te on C2, and the results above are for those forms. A lower form may still have been missed. Zero-point motion and the entropy of vibrations are left out.", "The remaining notes are on the crystal's structure and ground state.", "Another structure of this formula, one from the Materials Project in space group Pbcn, lies 16 meV per atom below the crystal."]}, "run_times": {"this_property": ["Choice of a supercell: 2 s on 16 vCPUs (AMD EPYC).", "r²SCAN single point (9 atoms, 1,536 k-points): 30 s on 4 vCPUs (AMD EPYC).", "r²SCAN single point (9 atoms, 1,536 k-points): 3 s on one H100 GPU.", "r²SCAN single point, 11 runs: from 7 s (9 atoms, 1,536 k-points) to 9.4 min (72 atoms, 192 k-points) on 16 vCPUs (AMD EPYC), summing to 35 min.", "r²SCAN relaxation in a fixed cell, 11 runs (72 atoms, 3×3×3 k-mesh): from 40 s (5 steps) to 6.3 min (16 steps) on 16 vCPUs (AMD EPYC), summing to 26 min.", "Together these used 16 vCPU-hours and 3 s of an H100.", "Its runs, timed or not, include those on the perfect crystal, but not any shared ones behind its elements' energies and its competing phases."]}}